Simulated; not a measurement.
{"formula": "Ce(IO3)2F2", "space_group": "Pna2_1", "property": "electric field gradients and quadrupole couplings", "method": {"name": "r²SCAN", "program": "dft", "known_error": "In our tests on 74 crystals, 83 quadrupole couplings of various elements lay typically 10% from the measured ones, and within 25% four times in five, though small ones can be far off."}, "notes": ["The gradients are for atoms at rest. Vzz is the tensor's principal value of largest size. A coupling is the size of eQVzz/h, for the isotope's tabulated quadrupole moment Q (Stone, IAEA, INDC(NDS)-0833, 2021). A site's number counts its element's sites in the structure's order.", "Spin–orbit coupling is left out, which can move the gradients at and beside Ce and I. In our tests it moved some heavy elements' by next to nothing, and Bi's in Bi₂Se₃ by over half.", "The remaining notes are on the crystal's structure and ground state.", "The gap in r²SCAN is typically 20 to 30% too narrow, by our tests.", "With spin–orbit coupling a gap in r²SCAN is usually too narrow, so it needn't be nearer the real one than the gap without."], "caution": "Some of these results are doubtful; see the notes after them.", "values": {"sites": {"Ce": {"Vzz_1e21_V_per_m2": -13.1, "asymmetry": 0.89}, "I1": {"Vzz_1e21_V_per_m2": -55.0, "asymmetry": 0.16, "Vzz_axis": "at 56° to its shortest bond (to O)", "isotope": "127I", "quadrupole_coupling_size_MHz": 915, "highest_NQR_line_MHz": 273}, "I2": {"Vzz_1e21_V_per_m2": -52.5, "asymmetry": 0.16, "Vzz_axis": "at 51° to its shortest bond (to O)", "isotope": "127I", "quadrupole_coupling_size_MHz": 874, "highest_NQR_line_MHz": 261}, "O1": {"Vzz_1e21_V_per_m2": 15.1, "asymmetry": 0.07, "isotope": "17O", "quadrupole_coupling_size_MHz": 9.33, "highest_NQR_line_MHz": 2.8}, "O2": {"Vzz_1e21_V_per_m2": 13.3, "asymmetry": 0.18, "isotope": "17O", "quadrupole_coupling_size_MHz": 8.26, "highest_NQR_line_MHz": 2.46}, "O3": {"Vzz_1e21_V_per_m2": 14.9, "asymmetry": 0.06, "isotope": "17O", "quadrupole_coupling_size_MHz": 9.19, "highest_NQR_line_MHz": 2.76}, "O4": {"Vzz_1e21_V_per_m2": 13.0, "asymmetry": 0.31, "isotope": "17O", "quadrupole_coupling_size_MHz": 8.05, "highest_NQR_line_MHz": 2.37}, "O5": {"Vzz_1e21_V_per_m2": 15.3, "asymmetry": 0.28, "isotope": "17O", "quadrupole_coupling_size_MHz": 9.46, "highest_NQR_line_MHz": 2.79}, "O6": {"Vzz_1e21_V_per_m2": 14.0, "asymmetry": 0.08, "isotope": "17O", "quadrupole_coupling_size_MHz": 8.68, "highest_NQR_line_MHz": 2.6}, "F1": {"Vzz_1e21_V_per_m2": 6.6, "asymmetry": 0.23}, "F2": {"Vzz_1e21_V_per_m2": 3.4, "asymmetry": 0.13}}}, "structure": {"cell": {"a": 8.132, "b": 6.918, "c": 11.896}, "sites": [["Ce", "4a", 0.1816, 0.1197, 0], ["I", "4a", 0.085, 0.6256, 0.1427], ["I", "4a", 0.2017, 0.1616, 0.3277], ["O", "4a", -0.0016, 0.9393, 0.8511], ["O", "4a", 0.0486, 0.8711, 0.0912], ["O", "4a", 0.1269, 0.4534, 0.6398], ["O", "4a", 0.1584, 0.2627, 0.1879], ["O", "4a", 0.169, 0.5208, 0.0163], ["O", "4a", 0.1702, 0.3878, 0.403], ["F", "4a", 0.0717, 0.7662, 0.507], ["F", "4a", 0.1997, 0.2631, 0.8424]], "relaxed_in": "r²SCAN", "starting_structure": "a measured one from the Crystallography Open Database"}, "ground_state": {"method": "r²SCAN", "program": "dft", "energy_above_hull_meV_per_atom": 0, "magnetic_order": "none"}, "notes_on_the_results": {"notes": ["By Löwdin's projections, I1's p orbital along the axis of Vzz holds 1.18 electrons, and the two across it 0.82 each on average; I2's p orbital along the axis of Vzz holds 1.13 electrons, and the two across it 0.83 each on average. These counts move charge from anions to cations, so they compare only between sites with like neighbours, and to about 0.03 electron. In our tests such counts followed large changes of a gradient, but not always those of about 10%.", "Where the asymmetry is near 1, Vzz's sign and axis say little.", "The remaining notes are on the crystal's structure and ground state.", "The ground state's band edges weren't searched for again with spin–orbit coupling, so its gap with that may be too wide."]}, "run_times": {"this_property": ["r²SCAN single point with electric field gradients (44 atoms, 72 k-points): 71 s on 16 vCPUs (AMD EPYC).", "r²SCAN single point (44 atoms, 72 k-points): 79 s on 16 vCPUs (AMD EPYC).", "Together these used 40 vCPU-minutes."]}}